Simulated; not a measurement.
{"formula": "NbRu2Zn", "space_group": "P4/mmm", "property": "plasma frequency and Fermi velocity", "method": {"name": "r²SCAN", "program": "The DFT code and BoltzTraP2 26.3.1", "known_error": "In our tests on 28 metals, its plasma frequencies missed the measured ones by 13% in the median and were mostly too high, most of all in the magnets Fe and FeSn, at 1.7 and 2.6 times the measured."}, "notes": ["BoltzTraP2 interpolated the bands from 756 irreducible k-points. The sums over the Fermi surface are at 300 K, without spin–orbit coupling. The plasma frequency is Drude's, unscreened. All electrons are taken to have one mean free path λ, which isn't calculated. Correlations that make electrons heavier are left out."], "structure": {"cell": {"a": 4.246, "c": 3.205}, "sites": [["Nb", "1a", 0, 0, 0], ["Ru", "2e", 0, 0.5, 0.5], ["Zn", "1c", 0.5, 0.5, 0]], "relaxed_in": "r²SCAN", "starting_structure": "a calculated one from the Open Quantum Materials Database"}, "values": {"plasma_frequency_eV": 4.87, "rms_fermi_velocity_1e5_m_per_s": 5.11, "resistivity_times_mean_free_path_1e-16_ohm_m2": 11.5, "lowest_plasma_frequency_eV": 4.38, "highest_plasma_frequency_eV": 5.74, "resistivity_times_mean_free_path_along_best_axis_1e-16_ohm_m2": 9.26, "resistivity_times_mean_free_path_along_worst_axis_1e-16_ohm_m2": 13.1}, "ground_state": {"method": "r²SCAN", "program": "dft", "energy_above_hull_meV_per_atom": 48, "magnetic_order": "none"}, "notes_on_the_results": {"notes": ["The plasma frequency is 4.38 eV in the ab plane and 5.74 along c, with a root mean square of 4.87. On their own k-mesh, these sums have 0.50 states per eV and atom at the Fermi level.", "The resistivity times λ is 13.1 × 10⁻¹⁶ Ω m² in the ab plane and 9.26 along c, with a harmonic mean of 11.5.", "The remaining notes are on the crystal's structure and ground state.", "The crystal lies 48 meV per atom above another structure of this formula, one from the Materials Project in space group Fm-3m."]}, "run_times": {"this_property": ["r²SCAN single point with band energies, 5 runs (4 atoms, 768 k-points): from 4 s (bands at 135 k-points) to 44 s (bands at 756 k-points) on 4 vCPUs, summing to 1.9 min.", "BoltzTraP2, band interpolation and Boltzmann transport, 3 runs (4 atoms, 5 bands): from 6 s (135 irreducible k-points) to 10 s (756 irreducible k-points) on 4 vCPUs (AMD EPYC), summing to 24 s.", "Together these used 9.4 vCPU-minutes."]}}